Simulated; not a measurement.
{"formula": "Y2SnAs", "space_group": "R-3m", "property": "orbital make-up of the electronic states", "method": {"name": "r²SCAN+rVV10, with Löwdin's projections of the states", "program": "our DFT code", "known_error": "In our tests on 61 crystals, our DFT code and VASP agreed within 0.05 eV on a centre and 1 point on a share nine times in ten, but another choice of orbitals often changes a share by 10 to 60% of itself, and typically moves a centre by 0.1 eV, or by 0.3 for an early metal's d and 0.7 for a metal's p."}, "notes": ["Our DFT code projects the states on free atoms' orbitals, made orthogonal by Löwdin's method, and our own script averages over energy, so counts and shares are approximate.", "A shell's centre is the mean energy of the middle 80% of its filled states, over all its element's atoms, and its marks are the means around their 10% and 90% points. Its count includes its share of the bonds, so a formally empty shell has one too.", "Energies are from the Fermi level, and states are counted down to −17 eV. A shell may have gaps between its marks, so its centre is a mean and needn't be a level. Weight in a distant band can pull a mark far out, and the centre too.", "Densities of states are of both spins, and are converged to about 5%, except beside narrow peaks and in dips. Those at the Fermi level are averaged over about 0.1 eV, so beside a steep edge they take in its tail.", "The rest of the states lies in shells that aren't named, such as most elements' outer s, or in no orbital, as between the atoms. Most metals' empty p shells aren't projected on, so their neighbours' counts and shares take in part of that weight.", "The d shell of Y is wide enough to take in part of the neighbours' states, so its weight in the filled states and at the Fermi level can be too high.", "These states are calculated without spin–orbit coupling, which would split Sn 5p."], "structure": {"cell": {"a": 4.041, "c": 22.721}, "sites": [["Y", "6c", 0, 0, 0.2397], ["Sn", "3a", 0, 0, 0], ["As", "3b", 0, 0, 0.5]], "relaxed_in": "r²SCAN+rVV10", "starting_structure": "a calculated one from the Alexandria database"}, "values": {"filled_shells": {"Y 4d": {"electrons_per_atom": 2.0, "centre_eV": null, "lower_mark_eV": null, "upper_mark_eV": -0.6}, "Sn 5s": {"electrons_per_atom": 1.4, "centre_eV": -7.14, "lower_mark_eV": -8.0, "upper_mark_eV": -5.4}, "Sn 5p": {"electrons_per_atom": 2.9, "centre_eV": -1.7, "lower_mark_eV": -3.5, "upper_mark_eV": -0.6}, "As 4s": {"electrons_per_atom": 1.5, "centre_eV": -10.84, "lower_mark_eV": -11.2, "upper_mark_eV": -10.2}, "As 4p": {"electrons_per_atom": 3.9, "centre_eV": -2.78, "lower_mark_eV": -3.9, "upper_mark_eV": -1.7}}, "states_at_the_fermi_level_per_eV_per_atom": 0.32, "mean_states_per_eV_per_atom_in_ranges_from_the_fermi_level": {"−1.5 to 0 eV": 0.49, "−0.3 to 0 eV": 0.33, "0 to 0.3 eV": 0.32, "0 to 1.5 eV": 0.44}, "shares_at_the_fermi_level_percent": {"Y 4d": 58, "Sn 5p": 36, "As 4p": 2, "Sn 5s": 1, "the rest": 3}, "states_at_the_fermi_level_per_eV_per_atom_of_its_element": {"Y 4d": 0.37, "Sn 5s": 0.006, "Sn 5p": 0.46, "As 4s": 0.003, "As 4p": 0.031}}, "ground_state": {"method": "r²SCAN+rVV10", "program": "our DFT code", "energy_above_hull_meV_per_atom": 92, "magnetic_order": "none"}, "notes_on_the_results": {"notes": ["Part of Y 4d lies far down, among the s bands, which pull its lower mark down to −7.6 eV, and can pull its centre too, which comes out at −2.46 eV, so neither is given as a value.", "Within 1.5 eV of the Fermi level the density of states, per eV and atom and averaged over about 0.1 eV, is highest (1.11) at the lower end of that range. Within 1.5 eV of the Fermi level it is lowest (0.29) at +0.40 eV."]}, "run_times": {"this_property": ["Our DFT code, r²SCAN+rVV10 single point with density of states (4 atoms, 10×10×10 k-mesh, 19×19×19 k-mesh for the density of states): 16 s on 16 vCPUs (AMD EPYC)."]}}